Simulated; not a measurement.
{"formula": "Ba2CuO2Cl", "space_group": "R-3m", "property": "band gap", "method": {"name": "HSE06, without phonons or spin–orbit coupling, but for the values that name the coupling", "program": "dft", "known_error": "In our tests on 80 compounds of Cu or Ag, HSE06 missed the measured gap by 0.35 eV on average, and was usually too narrow."}, "notes": ["Coordinates of k are in the reciprocal axes of the conventional cell."], "values": {"band_gap_eV": 3.89, "gap_type": "direct", "valence_top_at": "zone-boundary point k = (0.5, 0, 0.5)", "conduction_bottom_at": "zone-boundary point k = (0.5, 0, 0.5)", "least_direct_gap_eV": 3.89, "band_gap_with_spin_orbit_eV": 3.88}, "structure": {"cell": {"a": 4.282, "c": 28.382}, "sites": [["Ba", "6c", 0, 0, 0.2456], ["Cu", "3a", 0, 0, 0], ["O", "6c", 0, 0, 0.063], ["Cl", "3b", 0, 0, 0.5]], "relaxed_in": "r²SCAN", "starting_structure": "a measured one from the Crystallography Open Database"}, "ground_state": {"method": "r²SCAN", "program": "dft", "energy_above_hull_meV_per_atom": 0, "band_gap_eV": 2.59, "magnetic_order": "none"}, "notes_on_the_results": {"notes": ["The gap with spin–orbit coupling is HSE06's, less the 0.01 eV that the coupling takes from the gap in r²SCAN on this structure."]}, "run_times": {"this_property": ["HSE06 single point with band energies (6 atoms, 81 k-points, bands at 3 k-points): 16 s on 16 vCPUs (AMD EPYC).", "r²SCAN+SOC single point with band energies (6 atoms, 81 k-points, with a search for the band edges over many further k-points): 13 s on 16 vCPUs (AMD EPYC).", "Together these used 7.7 vCPU-minutes.", "Of these, the runs added for a study of the band edges with spin–orbit coupling (methods run: r²SCAN+SOC) used 3.5 vCPU-minutes.", "A calculation may also rest on runs that weren't added for it."]}}